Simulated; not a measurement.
{"formula": "La4P3", "space_group": "I-43d", "property": "orbital make-up of the electronic states", "method": {"name": "r²SCAN+rVV10, with Löwdin's projections of the states", "program": "our DFT code", "known_error": "In our tests on 61 crystals, our DFT code and VASP agreed within 0.05 eV on a centre and 1 point on a share nine times in ten, but another choice of orbitals often changes a share by 10 to 60% of itself, and typically moves a centre by 0.1 eV, or by 0.3 for an early metal's d and 0.7 for a metal's p."}, "notes": ["Our DFT code projects the states on free atoms' orbitals, made orthogonal by Löwdin's method, and our own script averages over energy, so counts and shares are approximate.", "A shell's centre is the mean energy of the middle 80% of its filled states, over all its element's atoms, and its marks are the means around their 10% and 90% points. Its count includes its share of the bonds, so a formally empty shell has one too.", "Energies are from the Fermi level, and states are counted down to −12 eV, or −17 for La 5d and P 3p. A shell may have gaps between its marks, so its centre is a mean and needn't be a level. Weight in a distant band can pull a mark far out, and the centre too.", "Densities of states are of both spins, and are converged to about 5%, except beside narrow peaks and in dips. Those at the Fermi level are averaged over about 0.1 eV, so beside a steep edge they take in its tail.", "The rest of the states lies in shells that aren't named, such as most elements' outer s, or in no orbital, as between the atoms. Most metals' empty p shells aren't projected on, so their neighbours' counts and shares take in part of that weight.", "The d shell of La is wide enough to take in part of the neighbours' states, so its weight in the filled states and at the Fermi level can be too high.", "The f shell of La is empty in the free atom, so its count is mixed in from other states, and its weight in the filled states and at the Fermi level depends much on the projection."], "structure": {"cell": {"a": 8.982}, "sites": [["La", "16c", 0.067, 0.067, 0.067], ["P", "12a", 0.375, 0, 0.25]], "relaxed_in": "r²SCAN+rVV10", "starting_structure": "a calculated one, made by putting other elements into a structure from the Materials Project or the Crystallography Open Database and relaxing it with the learned potential PET-OMat"}, "values": {"filled_shells": {"La 5d": {"electrons_per_atom": 2.2, "centre_eV": null, "lower_mark_eV": null, "upper_mark_eV": -0.2}, "La 4f": {"electrons_per_atom": 0.2, "centre_eV": -1.96, "lower_mark_eV": -5.0, "upper_mark_eV": -0.1}, "P 3p": {"electrons_per_atom": 3.7, "centre_eV": -2.74, "lower_mark_eV": -3.7, "upper_mark_eV": -2.0}}, "states_at_the_fermi_level_per_eV_per_atom": 1.02, "mean_states_per_eV_per_atom_in_ranges_from_the_fermi_level": {"−1.5 to 0 eV": 0.29, "−0.3 to 0 eV": 1.08, "0 to 0.3 eV": 0.78, "0 to 1.5 eV": 0.83}, "shares_at_the_fermi_level_percent": {"La 5d": 78, "La 4f": 9, "P 3p": 7, "the rest": 6}, "states_at_the_fermi_level_per_eV_per_atom_of_its_element": {"La 5d": 1.39, "La 4f": 0.15, "P 3p": 0.17}}, "ground_state": {"method": "r²SCAN+rVV10", "program": "our DFT code", "energy_above_hull_meV_per_atom": 16, "magnetic_order": "none"}, "notes_on_the_results": {"notes": ["Part of La 5d lies far down, among the s bands, which pull its lower mark down to −7.6 eV, and can pull its centre too, which comes out at −2.43 eV, so neither is given as a value.", "Within 1.5 eV of the Fermi level the density of states, per eV and atom and averaged over about 0.1 eV, is highest (1.38) at +1.20 eV. Unaveraged, it is under 0.002, as in a gap or a very light band, from about −1.53 to −0.78 eV."]}, "run_times": {"this_property": ["Our DFT code, r²SCAN+rVV10 single point with density of states (14 atoms, 6×6×6 k-mesh, 11×11×11 k-mesh for the density of states): 32 s on 16 vCPUs (AMD EPYC)."]}}